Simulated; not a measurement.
{"formula": "Pr2Te4O11", "space_group": "C2/c", "property": "relaxed structure and ground state", "method": {"name": "BEEF-vdW", "program": "VASP 6.6.1", "in_general": "The crystal is relaxed with density functional theory in VASP, a plane-wave PAW code, using BEEF-vdW, a nonlocal van der Waals functional that was trained on molecules, solids and surfaces, with spin. DFT starts from a learned potential's guess (PET-MAD or PET-OMat) where that lies near the starting structure, and from the starting structure too where the guess goes far. A few collinear magnetic orders are tried wherever a moment survives, and the relaxation keeps the starting symmetry unless such an order lowers it. All this is at 0 K, for perfectly ordered crystals, without zero-point energy, spin–orbit coupling or a Hubbard U. VASP gives the energies, forces and stresses, and our own optimiser moves the atoms and the cell, with the stress corrected for the finite cutoff.", "caveats": ["Holding 4f in the core can leave false steps in formation energy against La and Lu, which keep it in the valence. We haven't measured them in BEEF-vdW. A frozen 4f shell overstates the lanthanides' contraction. In our r²SCAN tests against measured cells, insulators' volumes were typically 2% too large with Pr or Nd and 1 to 2% too small with Dy to Tm, against 0.5% too large with Y, La or Lu.", "Pr's filled 4f level can really lie above the anions' bands, and narrow the gap greatly. Pr₂O₃'s measured optical gap is 3.9 eV (quoted by Boust et al., arXiv:2110.00400), while in our test HSE06 gave 5.3 with that shell frozen.", "Our PAW files hold the 4f electrons of Pr in the core, as those of a trivalent ion, so its 4f moments and levels are left out unless a method treats that shell by name."]}, "notes": ["Pr is calculated as trivalent, with its 4f electrons held in the core, so their moment and levels are left out."], "values": {"volume_Å3_per_atom": 16.55, "density_g_per_cm3": 5.71, "formation_energy_eV_per_atom": -1.829, "band_gap_eV": 3.43, "least_direct_gap_eV": 3.55, "magnetic_order_without_4f_moments": "none"}, "structure": {"cell": {"a": 12.952, "b": 5.348, "c": 16.803, "beta": 104.74}, "sites": [["Pr", "8f", 0.1181, 0.2474, 0.0376], ["Te", "8f", 0.1162, 0.2257, 0.6989], ["Te", "8f", 0.1344, 0.2224, 0.3754], ["O", "4e", 0, 0.6498, 0.25], ["O", "8f", 0.0253, 0.0928, 0.6], ["O", "8f", 0.0728, 0.3798, 0.4536], ["O", "8f", 0.1455, 0.4516, 0.17], ["O", "8f", 0.208, 0.0368, 0.9446], ["O", "8f", 0.2515, 0.4368, 0.3738]], "relaxed_in": "BEEF-vdW", "starting_structure": "a measured one from the Crystallography Open Database", "before_relaxation": {"space_group": "C2/c", "cell": {"a": 12.688, "b": 5.236, "c": 16.292, "beta": 106.05}, "sites": [["Pr", "8f", 0.1189, 0.2442, 0.0376], ["Te", "8f", 0.1198, 0.2296, 0.703], ["Te", "8f", 0.1295, 0.2224, 0.3714], ["O", "4e", 0, 0.6458, 0.25], ["O", "8f", 0.0266, 0.0948, 0.6014], ["O", "8f", 0.0724, 0.3795, 0.4528], ["O", "8f", 0.1476, 0.4453, 0.1727], ["O", "8f", 0.2068, 0.0394, 0.9422], ["O", "8f", 0.2495, 0.4336, 0.3703]]}}, "measured": ["Measured at an unlisted temperature: a = 12.688 Å, b = 5.236 Å, c = 16.292 Å and β = 106.05° (Ijjaali et al., Journal of Alloys and Compounds 354, 115, 2003; COD 1531569). The relaxed volume is 8.2% larger. In the measured cell, the relaxed fractional coordinates put every atom within 0.08 Å of its measured place."], "notes_on_the_results": {"notes": ["Relaxed Pr₂Te₄O₁₁: space group C2/c, 34 atoms in the primitive cell, 16.55 Å³ per atom, 5.71 g/cm³", "Neighbours: Pr has 8 O at 2.42 to 2.70 Å. Te1 has 3 O (1 at 1.86, 1 at 1.91 and 1 at 2.03 Å) [TeO₃ trigonal pyramid]. Te2 has 3 O (2 at 1.90 and 1 at 1.91 Å) [TeO₃ trigonal pyramid]. O1 has 2 Te at 2.03 Å (142° apart). O2, O3 and O5 have 1 Te at 1.90 to 1.91 Å and 2 Pr at 2.43 to 2.70 Å. O4 and O6 have 1 Te at 1.86 to 1.91 Å and 1 Pr at 2.42 to 2.56 Å. The shortest Pr–Pr distance is 3.93 Å.", "Formation energy: −1.829 eV per atom, from double hcp Pr (space group P6_3/mmc), trigonal Te (space group P3_121) and O₂ molecules.", "Holding 4f in the core can leave false steps in formation energy against La and Lu, which keep it in the valence. We haven't measured them in BEEF-vdW. A frozen 4f shell overstates the lanthanides' contraction. In our r²SCAN tests against measured cells, insulators' volumes were typically 2% too large with Pr or Nd and 1 to 2% too small with Dy to Tm, against 0.5% too large with Y, La or Lu. Pr's filled 4f level can really lie above the anions' bands, and narrow the gap greatly. Pr₂O₃'s measured optical gap is 3.9 eV (quoted by Boust et al., arXiv:2110.00400), while in our test HSE06 gave 5.3 with that shell frozen.", "Magnetism: no moments survive from a start with parallel spins. Pr's 4f moment is left out, since its 4f electrons are held in the core.", "Band gap (BEEF-vdW): 3.43 eV, indirect, from Γ to a point near k = (0, 0.58, 0). The least direct gap is 3.55 eV, at Γ. Here k is in the reciprocal axes of the conventional cell."]}, "run_times": {"this_calculation": ["The learned potential PET-OMat, first guess at the structure, which DFT may not use (34 atoms): 18 s on 4 vCPUs (AMD EPYC).", "VASP, BEEF-vdW single point, 2 runs (34 atoms): 2.4 min (12 k-points, spin-polarised, light settings) and 3.9 min (48 k-points) on 32 vCPUs (AMD EPYC).", "The learned potential PET-OMat, finite-difference Hessian to precondition DFT's relaxation (34 atoms): 20 s on 4 vCPUs (AMD EPYC).", "VASP, BEEF-vdW relaxation (34 atoms, 12 k-points, 4 steps): 4.4 min on 32 vCPUs (Intel Xeon).", "VASP, BEEF-vdW single point with band energies (34 atoms, 25 k-points, bands at 77 k-points): 12 min on 32 vCPUs (AMD EPYC).", "Together these used 12 vCPU-hours."]}}